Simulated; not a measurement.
{"film": "amorphous InGaZnO₄ (cooled at 3 K/ps)", "defect": "one H in an oxygen vacancy", "method": "Plane-wave PAW DFT in VASP 6.6.1, with the potentials In_d, Ga_d_GW, Zn, O and H, at 450 eV, in a periodic amorphous cell of about 72 metal atoms, made self-consistent at the one k-point (¼, ¼, ¼). Each run begins with a rough one in PBEsol, which in a charged cell gives a BRMIX warning, as it starts from neutral atoms. Every run is a single point at a structure that r²SCAN relaxed in our DFT code, in a cell that a learned potential had quenched. A defect's structure is a minimum from a search about one site. It needn't be the lowest there, nor its charge the stable one. The cell has one defect for about 100 O, and a uniform background cancels any charge. Its O are matched to the perfect film's by the least movement, which also names any vacant site, and a distance from the defect is from the nearest of that site and its H. r²SCAN and LAK are meta-GGAs, and HSE06 is a screened hybrid. A shift is a core electron's binding energy, as XPS sees it, less its element's mean in the perfect cell. An initial-state shift has no hole, and is that of the depth of r²SCAN's 1s level, for the metals too. A shift with the hole comes from the cost in total energy of taking an electron from one atom's O 1s, In 3d, Ga 2p or Zn 2p shell and out of the cell, while the valence electrons relax, without spin, and the atoms and the other core electrons are held. That cost less the 1s level's depth is set against its mean over eight O, or two atoms of that metal, drawn at random from the perfect cell, and the difference is added to the initial-state shift. A defect's cell is aligned with the perfect one on the levels of the half of the atoms that lie furthest from the defect. The atoms described are any hydroxyl's O, the nearest metal to any H on metal and, where electrons are trapped, the nearby metal or pair of metals whose spheres gain most s electrons in r²SCAN. Beside an H, those must also match the metals that hold the electrons in our DFT code. If that leaves no O or no metal, the most changed one is added, which is that within 4 Å whose 1s level the defect moves most, up or down. In, Ga and Zn count as bonded to O within 2.65, 2.35 and 2.5 Å, and to H within 2.45, 2.2 and 2.25, and H to O within 1.3.", "film's_making": "The film is modelled by 8 cubic, periodic and stoichiometric cells of 168 atoms, with no surface and no hydrogen of their own. A learned potential cooled each from a melt, at 3 K/ps from 1,900 to 700 K, at no pressure. r²SCAN relaxed the cells to zero pressure, though a cube keeps a shear stress of about 1 GPa, and aged them: it put a vacancy (neutral, and +2) or a proton at each O, or a hydride beside each metal atom, relaxed, undid that and relaxed again, and kept any form that was over 0.04 eV lower with no O–O or metal–metal bond. A wider search can still find lower ones. A sputtered or ALD film isn't made so, and its structure may differ.", "known_errors": "An initial-state shift can have the wrong sign beside a defect: in our first 450 or so defects, r²SCAN's hole added 0.4 to 1.0 eV at a hydroxyl, and took 0.3 to 1.0 eV from a metal with trapped electrons, 0.2 ± 0.1 from a hydride's metal and 0.1 ± 0.2 from an O beside a vacancy. Beside a charged defect that was alone, with no free carriers, the shifts would be roughly 0.2 eV higher for each positive charge and lower for each negative one, which can be 100% of them, and that isn't added. The few drawn atoms leave the zero of the shifts with a hole unsure by about 0.04 eV, or 8% of a shift of 0.5 eV. In five defects' cells, a cutoff of 600 eV or four k-points moved r²SCAN's shifts by at most 0.01 eV, or 2% of their mean size. Between gases, such shifts were within about 5% of those of PySCF with all electrons, though each metal had only two or three gases. No larger cell was tried, and no second code has repeated a film.", "lab_check": "Against hydroxyls' measured O 1s shifts in eight crystalline hydroxides and oxyhydroxides, r²SCAN's were 14% (0.16 eV) off on average, mostly too small, which passes our bar of 25%. LAK's and HSE06's were 12% off. In amorphous InGaZnO₄, ZnGa₂O₄ and ZnAl₂O₄, seven separations of O 1s from a metal's line, less the same in that metal's own oxide, were 92% (0.23 eV) off in r²SCAN, which misses that bar, though the sources themselves scatter by 0.1 to 0.3 eV. The shifts of metal–metal bonds in GaSe and InSe had the right sign and were 33% too small, but are too few for a test. No shift at a vacancy or a hydride was checked.", "series": "XPS shifts: single H atoms in oxygen vacancies in amorphous InGaZnO₄ (cooled at 3 K/ps)", "cell": {"name": "cell 4, site 88", "atoms_with_no_defect": "In24 Ga24 Zn24 O96", "side_Å": 12.76, "film's_density_g/cm³": 5.88}, "charge": "−1", "hydrogen_is": "H on metal", "metals_about_the_vacant_site_in_the_perfect_film": "In2Ga", "atoms_within_4_Å_of_the_defect_or_described_below,_by_their_numbers_in_this_cell,_xyz_in_Å": "the vacant site: 0.30 1.26 0.50; H 167: 0.00 0.00 0.00; Ga 47: 0.54 2.84 1.19; In 2: 0.43 1.56 -1.22; In 20: 1.36 -0.65 0.94; O 99: -2.05 -0.94 0.69; O 152: -1.32 0.13 -2.14; Ga 33: -2.50 0.16 -0.77; O 122: 2.36 -0.04 -1.27; O 132: 0.77 -2.57 0.30; O 103: 2.65 0.78 1.88; O 84: -1.09 3.71 1.08; O 133: 0.25 -0.52 2.87; O 129: 0.60 2.65 3.10; O 135: -2.80 1.77 0.07; In 23: -1.20 -2.93 0.22; O 118: 2.27 2.88 -1.63; Zn 62: -1.99 -0.24 2.69; O 96: 1.96 4.23 1.07; In 4: 1.65 0.88 3.72; O 128: -1.11 3.02 -2.24; O 141: 0.72 1.40 -3.47; O 120: 0.69 -1.84 -3.37; In 11: -2.46 3.79 -0.65; O 105: -1.60 -3.08 -1.82; Zn 71: 3.60 -1.49 -0.48", "about_this_form": ["A wider search in r²SCAN has since found a lower form at this site and charge.", "In r²SCAN this form's highest filled level lies over the conduction edge or within 0.3 eV of it, so in a larger cell the band may take its electrons.", "Its H is bonded as at charge +1, and metals nearby trap the two further electrons. Except in Ga-rich films with no In, such forms nearly always lie over their site's form at +1 in HSE06, even with the Fermi level at the conduction edge."], "atoms": [{"line": "O 1s of atom 118", "is": "the most changed O within 4 Å", "neighbours_(and_how_many_O_each_metal_has)": "Ga at 1.84 Å (5 O), Zn at 2.01 Å (4 O), In at 2.13 Å (6 O), In at 2.30 Å (5 O)", "from_the_defect_Å": 3.32, "in_the_perfect_film": "Ga at 1.85 Å (5 O), Zn at 2.08 Å (4 O), In at 2.16 Å (6 O), In at 2.19 Å (6 O)", "moved_from_there_Å": 0.24, "initial-state_shift_in_r²SCAN_eV": -0.06, "of_which_the_change_from_the_perfect_film_eV": -0.42, "shift_with_the_hole_eV": {"r²SCAN": -0.16, "LAK": -0.19, "HSE06": -0.19}}, {"line": "In 3d of atom 20", "is": "the nearest metal to an H on metal", "neighbours": "O at 2.10, 2.15, 2.23, 2.32 and 2.50 Å; H at 1.77 Å; nearest metal Zn at 2.78 Å", "from_the_defect_Å": 1.77, "in_the_perfect_film": "O at 2.07, 2.12, 2.14, 2.20, 2.36 and 2.42 Å; nearest metal Zn at 2.82 Å", "moved_from_there_Å": 0.18, "initial-state_shift_in_r²SCAN_eV": 0.0, "of_which_the_change_from_the_perfect_film_eV": 0.01, "shift_with_the_hole_eV": {"r²SCAN": -0.29, "LAK": -0.31, "HSE06": -0.33}}, {"line": "Ga 2p of atom 47", "is": "a metal with a share of the trapped electrons", "neighbours": "O at 1.86, 1.92 and 1.99 Å; nearest metal In at 2.73 Å", "from_the_defect_Å": 1.74, "in_the_perfect_film": "O at 1.82, 1.84, 1.84 and 1.93 Å; nearest metal Zn at 3.05 Å", "moved_from_there_Å": 0.29, "s_electrons_gained_in_r²SCAN": 0.13, "initial-state_shift_in_r²SCAN_eV": -0.22, "of_which_the_change_from_the_perfect_film_eV": -0.18, "shift_with_the_hole_eV": {"r²SCAN": -0.8, "LAK": -0.86, "HSE06": -0.84}}, {"line": "In 3d of atom 2", "is": "a metal with a share of the trapped electrons", "neighbours": "O at 2.27, 2.30, 2.35, 2.44 and 2.51 Å; H at 2.03 Å; nearest metal Ga at 2.73 Å", "from_the_defect_Å": 1.74, "in_the_perfect_film": "O at 2.06, 2.17, 2.17, 2.19, 2.26 and 2.33 Å; nearest metal Zn at 2.98 Å", "moved_from_there_Å": 0.38, "s_electrons_gained_in_r²SCAN": 0.1, "initial-state_shift_in_r²SCAN_eV": 0.4, "of_which_the_change_from_the_perfect_film_eV": 0.27, "shift_with_the_hole_eV": {"r²SCAN": -0.2, "LAK": -0.21, "HSE06": -0.25}}], "other_atoms_within_4_Å": {"columns": "the atom (and its neighbours), its distance from the defect in Å, its initial-state shift in r²SCAN, and the change in that from the perfect film, in eV", "rows": ["O 99 (In2GaZn) 2.36 -0.06 -0.02", "O 152 (In3Ga) 2.52 -0.15 -0.37", "Ga 33 (4 O) 2.62 -0.01 -0.07", "O 122 (In4Zn) 2.68 -0.23 -0.30", "O 132 (In2Zn) 2.70 -0.70 -0.25", "O 103 (In3) 2.77 -0.30 0.16", "O 84 (InGa2) 2.88 -0.62 -0.18", "O 133 (In2GaZn) 2.93 0.25 0.07", "O 129 (In2GaZn) 2.97 -0.10 -0.17", "O 135 (InGa2) 3.17 0.09 -0.03", "In 23 (5 O) 3.18 -0.32 -0.07", "Zn 62 (5 O) 3.35 0.45 0.06", "O 96 (Ga3Zn) 3.45 0.28 -0.28", "In 4 (5 O, was 6 O) 3.52 -0.11 0.01", "O 128 (In3Zn) 3.54 -0.09 -0.24", "O 141 (In3Zn) 3.80 -0.14 -0.28", "O 120 (In2Zn) 3.90 -0.77 -0.12", "In 11 (6 O) 3.91 0.10 -0.15", "O 105 (In3) 3.92 -0.75 -0.03", "Zn 71 (4 O) 3.92 0.13 -0.06"]}, "initial-state_shifts_in_r²SCAN_of_the_cell's_95_O": {"mean_change_from_the_perfect_film_of_the_15_within_4_Å_eV": -0.16, "greatest_eV": {"here": 0.93, "at_the_same_sites_in_the_perfect_film": 0.93}, "number_over_+0.8_eV": {"here": 1, "at_the_same_sites_in_the_perfect_film": 2}}, "rough_addition_to_the_shifts_beside_the_defect_if_it_were_alone,_with_no_background_or_free_carriers,_as_a_point_charge_in_the_film's_calculated_static_permittivity_eV": -0.2, "mean_seconds_for_one_hole_on_16_vCPUs,_with_the_last_two_starting_from_r²SCAN's_orbitals": {"the start in PBEsol": 320, "r²SCAN": 536, "LAK": 581, "HSE06": 3578}, "run_times": ["r²SCAN ground state, with core levels and field gradients, in VASP, 2 runs (168 atoms): 581 to 926 s each on 16 vCPUs (AMD EPYC, Intel Xeon).", "single points with a core hole in r²SCAN, then LAK, then HSE06, in VASP, 4 runs (168 atoms): 3,647 to 6,473 s each on 16 vCPUs (AMD EPYC, Intel Xeon).", "LAK ground state, with core levels and field gradients, in VASP (168 atoms): 1,098 s on 16 vCPUs (AMD EPYC).", "HSE06 ground state, with core levels and field gradients, in VASP (168 atoms): 3,087 s on 16 vCPUs (Intel Xeon)."]}